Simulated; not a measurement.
{"formula": "CaGe(PO4)2", "space_group": "C2/m", "property": "elastic stiffness", "method": {"name": "r²SCAN, from the stresses under strains of about 1% with the atoms relaxed, at 0 K", "program": "dft", "known_error": "In our tests of r²SCAN on semiconductors and insulators without moments, the bulk modulus was typically 6% from the measured one (167 crystals), and the shear modulus 4%, mostly too high (57)."}, "notes": ["The constants are the independent ones, in Voigt's notation, with x along a and y in the plane of a and b.", "The first three moduli are a polycrystal's, as Hill's means of Reuss's and Voigt's bounds, and they give the sound speeds and the Debye temperature. The hydrostatic bulk modulus is a single crystal's, in the limit of zero pressure. The minimum conductivity is Cahill's estimate of what vibrations alone would carry in the same solid fully disordered, at high temperature, and isn't the crystal's.", "An elastically stable crystal can still have unstable vibrations.", "The remaining notes are on the crystal's structure and ground state.", "A measured crystal that otherwise matches it is reported with a distortion to a lower symmetry, which the calculated one lacks.", "The gap in r²SCAN is typically 20 to 30% too narrow, by our tests."], "structure": {"cell": {"a": 7.742, "b": 5.112, "c": 6.992, "beta": 92.7}, "sites": [["Ca", "2a", 0, 0, 0], ["Ge", "2c", 0, 0, 0.5], ["P", "4i", 0.3635, 0, 0.7167], ["O", "4i", 0.2338, 0, 0.5452], ["O", "4i", 0.2937, 0, 0.913], ["O", "8j", 0.0208, 0.2514, 0.3021]], "relaxed_in": "r²SCAN", "starting_structure": "a calculated one from the Open Quantum Materials Database"}, "values": {"bulk_modulus_GPa": 92.6, "shear_modulus_GPa": 66.2, "young_modulus_GPa": 160, "poisson_ratio": 0.21, "elastically_stable": true, "elastic_constants_GPa": {"C11": 160, "C12": 73.3, "C13": 33.4, "C22": 305, "C23": 59.7, "C33": 141, "C44": 74.3, "C55": 55.8, "C66": 71.3, "C15": -28.4, "C25": -22.5, "C35": -14.7, "C46": -15.0}, "density_g_per_cm3": 3.64, "hydrostatic_bulk_modulus_GPa": 81.0, "bulk_modulus_bounds_GPa": [81.0, 104], "shear_modulus_bounds_GPa": [62.9, 69.6], "universal_anisotropy_index": 0.82, "bulk_over_shear_modulus": 1.4, "young_moduli_along_x_y_z_GPa": [131, 256, 126], "linear_compressibilities_along_x_y_z_per_TPa": [5.33, 1.21, 5.81], "longitudinal_sound_speed_km_per_s": 7.05, "transverse_sound_speed_km_per_s": 4.27, "mean_sound_speed_km_per_s": 4.72, "debye_temperature_K": 622, "minimum_lattice_thermal_conductivity_W_per_m_K": 1.7}, "ground_state": {"method": "r²SCAN", "program": "dft", "energy_above_hull_meV_per_atom": 0, "magnetic_order": "none"}, "run_times": {"this_property": ["r²SCAN relaxation in a fixed cell for the elastic constants, 9 runs (12 atoms, 144 k-points): from 7 s (2 steps) to 18 s (5 steps) on 16 vCPUs (AMD EPYC), summing to 2.0 min."]}}